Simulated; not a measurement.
{"formula": "ThC2", "space_group": "C2/c", "property": "Bader charges", "method": {"name": "r²SCAN, with Bader's analysis of the density", "program": "our DFT code", "known_error": "In our tests on over 100 crystals, our DFT code's and VASP's mean charges of an element differed by 0.01 e in the median, and by about 0.3 e at most, in perchlorates, where our DFT code's match a calculation with all the electrons."}, "notes": ["A Bader charge is not an oxidation state: in a salt it's usually smaller, and in an alloy it also counts how the atoms share the space.", "Our own script averages the atoms' charges, and gives any maximum of the density on a bond between two like atoms of a non-metal or metalloid to those atoms.", "Electrons between the atoms, as in an electride, count as an atom's unless the density has a maximum there.", "The values leave out spin–orbit coupling."], "caution": "The crystal's structure or ground state is in some doubt; see the notes after the results.", "values": {"mean_charges_e": {"Th": 2.19, "C": -1.09}, "mean_basin_volumes_Å3": {"Th": 20.2, "C": 13.4}}, "structure": {"cell": {"a": 6.732, "b": 4.255, "c": 6.749, "beta": 103.49}, "sites": [["Th", "4e", 0, 0.2109, 0.25], ["C", "8f", 0.1992, 0.3673, 0.947]], "relaxed_in": "r²SCAN", "starting_structure": "a calculated one from the Materials Project"}, "ground_state": {"method": "r²SCAN", "program": "our DFT code", "energy_above_hull_meV_per_atom": 0, "magnetic_order": "none"}, "notes_on_the_results": {"notes": ["The remaining notes are on the crystal's structure and ground state.", "Learned potentials relaxed some other structures of this formula and put them higher, and DFT didn't calculate them, so one may still be lower."]}, "run_times": {"this_property": ["Our DFT code, r²SCAN single point with Bader charges (6 atoms, 1,014 k-points): 15 s on 4 vCPUs (AMD EPYC)."]}}